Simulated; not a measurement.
{"formula": "Ba2CdBr6", "space_group": "P2_1/c", "property": "effective masses", "method": {"name": "r²SCAN+rVV10 without spin–orbit coupling or phonons, as the bare bands' conductivity masses, averaged over each edge's carriers at 300 K", "program": "The DFT code and BoltzTraP2 26.3.1", "known_error": "We have no test on bands as narrow as its holes', whose masses depend strongly on the functional, and whose real carriers often hop as small polarons, while in our tests the electrons' masses of 12 semiconductors were 8% off HSE06's."}, "notes": ["A carrier's mass is the harmonic mean over directions.", "The distance to the next band is the least at one k-point, among the states within 0.1 eV of the edge.", "The remaining notes are on the crystal's structure and ground state.", "The gap of a halide in r²SCAN+rVV10 is typically 25 to 35% too narrow, by our tests."], "values": {"electron_mass_mₑ": 0.57, "electron_masses_by_direction_mₑ": {"along b": 0.52, "at 5° from c": 0.54, "at 5° from the normal to the bc plane": 0.66}, "electron_density_of_states_mass_mₑ": 0.54, "effective_density_of_conduction_states_at_300_K_per_cm3": 9.9e+18, "conduction_bottom_at": "Γ", "distance_to_the_next_conduction_band_eV": 0.57, "hole_mass_mₑ": 5.1, "hole_masses_by_direction_mₑ": {"at 6° from c": 3.2, "at 6° from the normal to the bc plane": 5.9, "along b": 9.2}, "hole_density_of_states_mass_mₑ": 7.1, "effective_density_of_valence_states_at_300_K_per_cm3": 4.7e+20, "valence_top_at": "Γ", "distance_to_the_next_valence_band_eV": 0.0}, "structure": {"cell": {"a": 6.917, "b": 8.416, "c": 12.11, "beta": 123.46}, "sites": [["Ba", "4e", 0.2902, 0.1101, 0.7428], ["Cd", "2a", 0, 0, 0], ["Br", "4e", 0.1616, 0.0218, 0.2604], ["Br", "4e", 0.2097, 0.696, 0.0512], ["Br", "4e", 0.3875, 0.1686, 0.0509]], "relaxed_in": "r²SCAN+rVV10", "starting_structure": "a calculated one from the Alexandria database"}, "ground_state": {"method": "r²SCAN+rVV10", "program": "dft", "energy_above_hull_meV_per_atom": 10, "magnetic_order": "none"}, "run_times": {"this_property": ["r²SCAN+rVV10 single point with band energies, 6 runs (18 atoms, 24 k-points): from 9 s (bands at 8 k-points) to 1.8 min (bands at 320 k-points) on 16 vCPUs (Intel Xeon), summing to 4.3 min.", "BoltzTraP2, band interpolation and Boltzmann transport (18 atoms, 10 bands, 490 irreducible k-points): 14 s on 4 vCPUs (AMD EPYC).", "Together these used 70 vCPU-minutes."]}}